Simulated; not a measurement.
{"formula": "SiC", "space_group": "R3m", "property": "point defect", "of": {"defect": "P on C's site", "site": ["C", "3a", 0, 0, 0.1146]}, "method": {"name": "DD-RSH-CAM supercell at one k-point, with the atoms held where r²SCAN left them after a search in PBEsol, and corrected for its size", "program": "VASP 6.6.1, with our DFT code for the band gap and the permittivities, and pydefect 0.10.1 for the correction", "known_error": "Seventeen donors' levels were 0.19 eV from measured ones on average, but the six deeper than 0.1 eV were 0.4 off and the worst 1.7."}, "notes": ["The remaining notes are on the crystal's structure and ground state.", "The gap in r²SCAN is typically 20 to 30% too narrow, by our tests."], "caution": "Some of these results are doubtful; see the notes after them.", "structure": {"cell": {"a": 3.079, "c": 60.41}, "sites": [["Si", "3a", 0, 0, 0], ["Si", "3a", 0, 0, 0.0834], ["Si", "3a", 0, 0, 0.2083], ["Si", "3a", 0, 0, 0.2917], ["Si", "3a", 0, 0, 0.4584], ["Si", "3a", 0, 0, 0.5833], ["Si", "3a", 0, 0, 0.7084], ["Si", "3a", 0, 0, 0.8333], ["C", "3a", 0, 0, 0.0312], ["C", "3a", 0, 0, 0.1146], ["C", "3a", 0, 0, 0.2395], ["C", "3a", 0, 0, 0.3229], ["C", "3a", 0, 0, 0.4896], ["C", "3a", 0, 0, 0.6147], ["C", "3a", 0, 0, 0.7397], ["C", "3a", 0, 0, 0.8646]], "relaxed_in": "r²SCAN", "starting_structure": "a measured one from the Crystallography Open Database"}, "values": {"stable_charges": null, "transition_levels": null}, "ground_state": {"method": "r²SCAN", "program": "our DFT code", "energy_above_hull_meV_per_atom": 0, "magnetic_order": "none"}, "notes_on_the_results": {"notes": ["Charges from +1 to −1 were calculated, in a supercell of 144 atoms whose images lie 9.2 Å apart. There, at one mean-value k-point, away from Γ, VASP relaxed twelve defect structures with PBEsol, and then, with r²SCAN, the best at each charge that the defect held. A relaxation stops, often at its first step in the second functional, once it is predicted to gain under 4 meV more in the first or 8 meV in the second, and that gain is counted. One that runs out of steps may have up to 50 meV left. The size correction (after Kumagai and Oba) uses a static permittivity of 9.8 to 10.1 by axis. Of three sites it is on the one that is lowest at a charge of +1, by 0.08 and 0.13 eV in PBEsol. Its other charges were started only there, and on another site its levels may differ. Of the eight sites that C has, only three were calculated.", "VASP then ran DD-RSH-CAM on two of the defect's structures and on the perfect cell, with the atoms held. Those are the states that were stable in r²SCAN or might become so, and the hybrid hasn't tested any other charge. The valence-band top is the perfect cell's highest level, moved by r²SCAN's step from its k-point to the true top, and the gap of 2.8 eV is DD-RSH-CAM's by our DFT code. DD-RSH-CAM's share of exact exchange falls from 100% at short range to 15% at long range, which is the inverse of the crystal's electronic permittivity, and is half way between at 0.3 Å.", "Its levels in DD-RSH-CAM aren't settled, since at a charge of 0 a carrier has a wide orbital, which in so small a cell gains up to 0.2 eV too much by exchange with itself.", "Counting from the valence-band top, the study from r²SCAN's energies, in HSE06's gap of 2.6 eV, has (+1/0) shallow, about 0.065 eV from the conduction-band bottom by a hydrogen-like model.", "These further numbers aren't settled. By DD-RSH-CAM's own states, at +1 and 0, (+1/0) lies 0.12 eV below the conduction-band bottom. The energy of so spread an electron depends on the cell. At its one k-point, the perfect crystal's lowest empty level lies 0.48 eV above the conduction-band bottom, and the electron gains up to 0.24 eV by exchange with itself."]}, "run_times": {"this_property": ["Our DFT code, r²SCAN DFPT permittivity and Born charges with their ground state (16 atoms, 64 k-points, further k-points of its own for the field's response): 16 s on 16 vCPUs (AMD EPYC).", "Our DFT code, RPA@r²SCAN dielectric matrix at one q-point with its ground state (16 atoms, 16 k-points, 690 empty bands, 150 eV screening cutoff): 20 s on 16 vCPUs (AMD EPYC).", "Our DFT code, DD-RSH-CAM single point (16 atoms, 64 k-points): 18 s on 16 vCPUs (AMD EPYC).", "Our DFT code, DD-RSH-CAM's screened stand-in single point with band energies (16 atoms, 64 k-points, bands at 1 k-point): 31 s on 16 vCPUs (Intel Xeon).", "Our DFT code, r²SCAN single point (16 atoms, 64 k-points): 6 s on 4 vCPUs (Intel Xeon 6975P-C).", "Our DFT code, HSE06 single point with band energies (16 atoms, 64 k-points, bands at 1 k-point): 32 s on 16 vCPUs (Intel Xeon).", "Our DFT code, r²SCAN single point with band energies (16 atoms, 121 k-points, bands at 4 k-points): 5 s on 4 vCPUs (AMD EPYC 9R45).", "Our DFT code, r²SCAN DFPT Γ-point phonons, permittivity and Born charges with their ground state (16 atoms, 64 k-points, further k-points of its own for the field's response): 25 s on 16 vCPUs (AMD EPYC).", "pydefect, finite-size charge corrections, 12 runs: 2 to 3 s each on 4 vCPUs (AMD EPYC), summing to 32 s.", "Its runs, timed or not, include those on the perfect crystal, and the semilocal search for the defect's structures."]}}